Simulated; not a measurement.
{"formula": "AgCu2PS4", "space_group": "I-42m", "property": "surface energy and band edges", "of": {"face": "(1 0 1)", "termination": "half a plane of Ag, with S at 0.76 Å beneath it as cut"}, "method": {"name": "r²SCAN on a slab, with HSE06 for the band edges that are marked so", "program": "dft", "known_error": "In our tests on ten faces, ionisation energies were on average 0.4 eV off in HSE06 and 0.8 in r²SCAN, and up to 1.1 and 1.7 too low (MgO), and seven faces' affinities 0.3 and 0.4 eV off on average, and up to 0.9 and 1.2; the surface energy is untested."}, "notes": ["The cut leaves half of one plane on each side, and a face that ends in a whole plane can have very different values.", "The cut breaks 6.5 Ag–S (2.55 Å) and 6.5 Cu–S (2.30 Å) bonds per nm², for the two new faces together.", "The slab is bare and stoichiometric. A learned potential (PET-OMat) chose its cut and starting positions, from which r²SCAN relaxed it, with its middle held. A reconstruction may have been missed.", "The remaining notes are on the crystal's structure and ground state.", "r²SCAN puts Cu's and Ag's filled d levels too high, so such a compound's gap is typically 0.6 to 1.1 eV too narrow, and can close."], "structure": {"cell": {"a": 5.503, "c": 9.73}, "sites": [["Ag", "2a", 0, 0, 0], ["Cu", "4d", 0, 0.5, 0.25], ["P", "2b", 0, 0, 0.5], ["S", "8i", 0.2139, 0.2139, 0.3722]], "relaxed_in": "r²SCAN", "starting_structure": "a calculated one from the Alexandria database", "slab": {"atoms": 80, "thickness_A": 24.0, "surface_cell": {"a": 5.5, "b": 11.18, "gamma": 90.0}}}, "values": {"surface_energy_J_per_m2": 0.39, "ionisation_energy_eV": 4.99, "electron_affinity_eV": 3.36, "ionisation_energy_hse06_eV": 5.57, "electron_affinity_hse06_eV": 3.03, "gap_at_face_eV": 1.63, "tensile_surface_stress_averaged_over_directions_N_per_m": -0.6, "outer_atoms_move_out_from_slab_middle_A": {"Ag": -0.81}}, "ground_state": {"method": "r²SCAN", "program": "dft", "energy_above_hull_meV_per_atom": 0, "magnetic_order": "none"}, "notes_on_the_results": {"notes": ["Another cut of this face gives 0.37 J/m², as the mean of its two sides."]}, "run_times": {"this_property": ["The learned potential PET-OMat, first guess at the structure, which DFT may not use (8 atoms): 9 s on 4 vCPUs (Intel Xeon).", "The learned potential PET-OMat, screening and relaxations of candidate slabs, 3 runs (at most 128 atoms): from 55 s (1 face) to 5.9 min (13 faces) on 16 vCPUs (AMD EPYC), summing to 8.2 min.", "r²SCAN relaxation in a fixed cell, 8 runs (cell with vacuum): from 12 s (24 atoms, 9 k-points, 6 steps) to 66 s (80 atoms, 6 k-points, 5 steps) on 16 vCPUs (AMD EPYC), summing to 4.5 min.", "r²SCAN single point, 8 runs: from 7 s (8 atoms, 80 k-points) to 32 s (16 atoms, 72 k-points) on 4 vCPUs (AMD EPYC), summing to 2.8 min.", "r²SCAN single point, 14 runs: from 12 s (48 atoms, 4 k-points, cell with vacuum) to 3.2 min (96 atoms, 35 k-points, cell with vacuum) on 16 vCPUs (AMD EPYC), summing to 11 min.", "r²SCAN single point with band energies, 4 runs (cell with vacuum): from 35 s (40 atoms, 16 k-points, bands at 28 k-points) to 2.5 min (80 atoms, 12 k-points, bands at 17 k-points) on 16 vCPUs (AMD EPYC), summing to 5.7 min.", "r²SCAN single point with band energies (8 atoms, 75 k-points, bands at 1 k-point): 7 s on 4 vCPUs (AMD EPYC).", "HSE06 single point with band energies (8 atoms, 75 k-points, bands at 3 k-points): 27 s on 16 vCPUs (AMD EPYC).", "HSE06 single point, 4 runs (cell with vacuum): from 29 s (32 atoms, 4 k-points) to 2.2 min (48 atoms, 6 k-points) on 16 vCPUs (AMD EPYC), summing to 4.5 min.", "Together these used 9.4 vCPU-hours.", "These runs were for 5 cuts of its faces together."]}}